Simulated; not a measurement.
{"formula": "Hf4CN", "space_group": "I4_1md", "property": "plasma frequency and Fermi velocity", "method": {"name": "r²SCAN", "program": "The DFT code and BoltzTraP2 26.3.1", "known_error": "In our tests on 28 metals, its plasma frequencies missed the measured ones by 13% in the median and were mostly too high, most of all in the magnets Fe and FeSn, at 1.7 and 2.6 times the measured."}, "notes": ["BoltzTraP2 interpolated the bands from 265 irreducible k-points. The sums over the Fermi surface are at 300 K, without spin–orbit coupling. The plasma frequency is Drude's, unscreened. All electrons are taken to have one mean free path λ, which isn't calculated. Correlations that make electrons heavier are left out."], "values": {"plasma_frequency_eV": 3.65, "rms_fermi_velocity_1e5_m_per_s": 4.43, "resistivity_times_mean_free_path_1e-16_ohm_m2": 17.0, "lowest_plasma_frequency_eV": 3.52, "highest_plasma_frequency_eV": 3.89, "resistivity_times_mean_free_path_along_best_axis_1e-16_ohm_m2": 14.1, "resistivity_times_mean_free_path_along_worst_axis_1e-16_ohm_m2": 18.9}, "structure": {"cell": {"a": 7.588, "c": 6.593}, "sites": [["Hf", "8b", 0, 0.2026, 0], ["Hf", "8b", 0, 0.2044, 0.4935], ["C", "4a", 0, 0, 0.7428], ["N", "4a", 0, 0, 0.251]], "relaxed_in": "r²SCAN", "starting_structure": "a calculated one from the Alexandria database"}, "ground_state": {"method": "r²SCAN", "program": "dft", "energy_above_hull_meV_per_atom": 38, "magnetic_order": "none"}, "notes_on_the_results": {"notes": ["The plasma frequency is 3.52 eV in the ab plane and 3.89 along c, with a root mean square of 3.65. On their own k-mesh, these sums have 0.41 states per eV and atom at the Fermi level.", "The resistivity times λ is 18.9 × 10⁻¹⁶ Ω m² in the ab plane and 14.1 along c, with a harmonic mean of 17.0."]}, "run_times": {"this_property": ["r²SCAN single point with band energies (12 atoms, 256 k-points, bands at 46 k-points): 53 s on 4 vCPUs (AMD EPYC).", "r²SCAN single point with band energies, 4 runs (12 atoms, 256 k-points): from 21 s (bands at 106 k-points) to 46 s (bands at 265 k-points) on 16 vCPUs (AMD EPYC), summing to 2.4 min.", "BoltzTraP2, band interpolation and Boltzmann transport, 3 runs (12 atoms, 8 bands): from 3 s (265 irreducible k-points) to 5 s (106 irreducible k-points) on 4 vCPUs (AMD EPYC), summing to 12 s.", "Together these used 43 vCPU-minutes."]}}